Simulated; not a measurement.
{"formula": "CaAg2F4", "space_group": "Cmmm", "property": "surface energy and band edges", "of": {"face": "(1 1 0)", "termination": "half a plane of Ag, with F at 1.53 Å beneath it as cut"}, "method": {"name": "r²SCAN on a slab", "program": "dft"}, "notes": ["The cut leaves half of one plane on each side, and a face that ends in a whole plane can have very different values.", "The cut breaks 13.9 Ag–F (2.46 to 2.52 Å) bonds per nm², for the two new faces together.", "The slab is bare and stoichiometric. A learned potential (PET-OMat) chose its cut and starting positions, from which r²SCAN relaxed it, with its middle held.", "The remaining notes are on the crystal's structure and ground state.", "r²SCAN puts Cu's and Ag's filled d levels too high, so such a compound's gap is typically 1 to 2 eV too narrow, and can close."], "caution": "Some of these results are doubtful; see the notes after them.", "values": {"surface_energy_J_per_m2": null, "ionisation_energy_eV": null, "electron_affinity_eV": null}, "structure": {"cell": {"a": 6.664, "b": 10.002, "c": 3.592}, "sites": [["Ag", "4e", 0.25, 0.25, 0], ["Ca", "2c", 0.5, 0, 0.5], ["F", "4g", 0.293, 0, 0], ["F", "4j", 0, 0.2762, 0.5]], "relaxed_in": "r²SCAN", "starting_structure": "a calculated one from the Alexandria database", "slab": {"atoms": 42, "thickness_A": 16.6, "surface_cell": {"a": 6.01, "b": 7.18, "gamma": 90.0}}}, "ground_state": {"method": "r²SCAN", "program": "dft", "energy_above_hull_meV_per_atom": 128, "magnetic_order": "none"}, "notes_on_the_results": {"notes": ["More than 3.5 Å below the face, neighbouring atoms move 0.5 Å against each other as the slab relaxes, so it may no longer be a piece of this crystal. So its figures are unreliable, and none is given as a value."], "on_the_method": {"known_error": "None applies, since it gives no value."}}, "run_times": {"this_property": ["The learned potential PET-OMat, first guess at the structure, which DFT may not use (7 atoms): 10 s on 4 vCPUs (AMD EPYC).", "The learned potential PET-OMat, screening and relaxations of candidate slabs, 3 runs (at most 128 atoms): from 76 s (1 face) to 6.8 min (13 faces) on 16 vCPUs, summing to 10 min.", "r²SCAN relaxation in a fixed cell, 5 runs (cell with vacuum): from 27 s (42 atoms, 6 k-points, 9 steps) to 89 s (63 atoms, 6 k-points, 8 steps) on 16 vCPUs, summing to 3.9 min.", "r²SCAN single point, 5 runs (cell with vacuum): from 9 s (42 atoms, 4 k-points) to 51 s (63 atoms, 9 k-points) on 16 vCPUs, summing to 1.8 min.", "r²SCAN single point, 4 runs: from 4 s (7 atoms, 90 k-points) to 20 s (35 atoms, 9 k-points, cell with vacuum) on 4 vCPUs (AMD EPYC), summing to 35 s.", "r²SCAN single point with band energies, 2 runs (9 k-points, cell with vacuum): 22 s (56 atoms, bands at 13 k-points) and 39 s (63 atoms, bands at 17 k-points) on 16 vCPUs (AMD EPYC).", "r²SCAN single point with band energies, 2 runs (7 atoms, bands at 1 k-point): 4 s (128 k-points) and 4 s (60 k-points) on 4 vCPUs (AMD EPYC).", "HSE06 single point with band energies (7 atoms, 128 k-points, bands at 1 k-point): 12 s on 16 vCPUs (AMD EPYC).", "HSE06 single point (42 atoms, 4 k-points, cell with vacuum): 55 s on 16 vCPUs (AMD EPYC).", "Together these used 4.9 vCPU-hours.", "These runs were for 3 cuts of its faces together."]}}